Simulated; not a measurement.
{"title": "Diffusion of Y through HfN, by Hf vacancies", "series": ["Guests in HfN, on the Hf site", "Y in conducting nitrides, on a metal's site"], "method": "Plane-wave PAW DFT in our DFT code, in a neutral periodic cell of the ideal crystal, of fixed size, at 0 K, with no zero-point energy or spin–orbit coupling. The learned potential PET-OMat-S 1.0 proposed starting structures, and gives none of the values. r²SCAN relaxed them with quicker settings: a 2×2×2 k-mesh, a smearing of 0.2 eV, coarser grids, larger cores for a host's late metals, and plane waves that fade out around 390 eV. r²SCAN's energies are single points at those structures, on a 6×6×6 mesh (interpolated from a coarser one) with that cutoff at 510 eV and a search for lower electronic and magnetic states, and are extrapolated from a smearing of 0.1 eV to none. PBEsol, RPBE and optB86b-vdW gave single points on the coarse mesh, with spin only where r²SCAN has moments and with those structures stretched to each one's own lattice, and take r²SCAN's correction for the mesh.", "search": "The potential found 3 forms and tried 33 paths between them. r²SCAN then made 4 relaxations, screened the saddles that could matter by single points, and made 5 climbing-image elastic bands, from bent starts. No saddle's vibrations were calculated. The search allows one vacancy, within 5.8 Å of the guest, and at most one host atom on a wrong site, so it leaves out clusters of vacancies. This is diffusion through the perfect lattice, while in a real film grain boundaries are often much faster.", "definitions": "The migration barrier is the highest saddle of the lowest path found on which the guest can travel without end, over the defect's lowest form. The pair has to travel as a whole, so the vacancy must also get round the guest, or leave it and come back. A binding energy is positive where the two attract. The activation energies are the highest saddle over the lone guest on its site, with and without the cost of making the vacancy, and hold at low temperature while few guests are paired. But where a vacancy costs less than the binding energy, most guests on these sites are paired in equilibrium, so the one with equilibrium vacancies counts from the pair, and equals the migration barrier. Clusters aren't allowed for. A guest that prefers another sort of site has to pay that difference too. A removed host atom goes to a reservoir at either of two limits. Each is where the host meets that pure element (hexagonal close-packed Hf; N₂ gas) or, if that comes first, where the other element's vacancies cost nothing. Each method has its own limits, which are named as in r²SCAN. These are outer bounds, which ignore antisites, the host's other compounds and any that the guest would form. A relaxation volume is by how much the defect would swell a free crystal, and directions are on the conventional cell's three axes.", "known_errors": "Against measurements, the main method's activation energies with equilibrium vacancies, taken at a pure element's chemical potential or midway between the two and not at these records' narrower limits, were 51% off on average (2.25 eV, and at worst 101% too high, for Mo in MoSi₂) for 10 cases in TiC, ZrC, NbC, NiAl, MoSi₂, TiSi₂, CoSi₂ and TiN, and 9 were too high. That misses our mark for the values. The other functionals erred alike. The cell's size and the search's limits explain a part. The rest, which wasn't tested, is probably that real samples are off stoichiometry, and diffuse by clusters of defects or along boundaries. So diffusion in a real film may be many decades faster. The barrier wasn't checked apart from the other terms. In tests, a final mesh 1.6 times as dense moved 9 barriers by 0.01 eV on average (0.4% of their size, and 0.03 eV at most), and 21 vacancies' formation energies by 0.03 eV on average (1.4% of their size, and 0.13 eV at most). Cells of twice the size moved 14 barriers by 0.09 eV on average (3.0% of their size, and 0.39 eV at most), and 12 vacancies' formation energies by 0.07 eV on average (2.3% of their size, and 0.29 eV at most). VASP in our DFT code's place moved 7 barriers by 0.01 eV on average (0.3% of their size, and 0.02 eV at most), and 4 vacancies' formation energies by 0.01 eV on average (0.3% of their size, and 0.02 eV at most). The search can miss a lower path or form. Of 53 routes that a test searched again, twice as hard and with other potentials, 4 ended with a saddle or a resting form over 0.1 eV lower, and 2 with one that much higher, by up to 23% of the barrier. Binding energies are less sure in proportion. The denser mesh moved 7 of them by 0.03 eV on average (9% of their size, and 0.06 eV at most), and the larger cells moved 10 by 0.04 eV (10%, and 0.14 eV at most).", "host": {"name": "HfN", "structure": "rock salt", "space_group": "Fm-3m (225)", "r²SCAN lattice constants, Å": [4.526, 4.526, 4.526], "r²SCAN bulk modulus, GPa": 282, "supercell": "128 sites, at least 12.8 Å from their images", "formation energy, eV per atom": {"r²SCAN": -1.88, "PBEsol": -1.88, "RPBE": -1.46, "optB86b-vdW": -1.88}, "r²SCAN mean Bader charges, e": {"Hf": 2.02, "N": -2.02}, "r²SCAN chemical potentials, in eV from the pure elements'": {"Hf-rich (where N vacancies cost nothing)": {"Hf": -0.43, "N": -3.33}, "N-rich (where Hf vacancies cost nothing)": {"Hf": -1.31, "N": -2.44}}}, "values": {"migration barrier, eV": {"r²SCAN": 4.67, "PBEsol": 4.83, "RPBE": 4.35, "optB86b-vdW": 4.71}, "vacancy's formation energy, eV": {"against pure Hf": {"r²SCAN": 1.31, "PBEsol": 2.24, "RPBE": 1.14, "optB86b-vdW": 1.97}, "Hf-rich (where N vacancies cost nothing)": {"r²SCAN": 0.89, "PBEsol": 1.9, "RPBE": 0.77, "optB86b-vdW": 1.66}, "N-rich (where Hf vacancies cost nothing)": {"r²SCAN": 0.0, "PBEsol": 0.0, "RPBE": 0.0, "optB86b-vdW": 0.0}}, "activation energy with equilibrium vacancies, eV": {"Hf-rich (where N vacancies cost nothing)": {"r²SCAN": 5.53, "PBEsol": 6.7, "RPBE": 5.09, "optB86b-vdW": 6.34}, "N-rich (where Hf vacancies cost nothing)": {"r²SCAN": 4.67, "PBEsol": 4.83, "RPBE": 4.35, "optB86b-vdW": 4.71}}, "binding energy of the lowest pair, eV": {"r²SCAN": 0.03, "PBEsol": 0.03, "RPBE": 0.03, "optB86b-vdW": 0.03}, "activation energy at a fixed concentration of vacancies, eV": {"r²SCAN": 4.64, "PBEsol": 4.8, "RPBE": 4.32, "optB86b-vdW": 4.68}, "r²SCAN binding energy of a pair 5.54 Å apart, eV": 0.03, "the path's highest hop that moves the guest": {"in which": "the guest moves 3.05 Å", "its top over the lowest pair, eV": {"r²SCAN": 4.35, "PBEsol": 4.41, "RPBE": 4.04, "optB86b-vdW": 4.32}}, "directions": "That barrier is for travel in all three dimensions.", "agreement": "r²SCAN, PBEsol, RPBE and optB86b-vdW put the migration barrier from 4.35 to 4.83 eV, a spread of 10% of r²SCAN's value."}, "rates": {"about": "Each is log₁₀ of a rate in s⁻¹, as ν exp(−E/kT) with that functional's energy. ν is 3.7 THz, the frequency in a sine-shaped well of the limiting hop's r²SCAN height, length and mass. That leaves out the entropy and the number of equivalent hops, which can add two or more decades, and an error of 0.1 eV is 0.75 decades at 400 °C.", "one pair's passages over the highest saddle": {"100 °C": {"r²SCAN": -50.5, "PBEsol": -52.6, "RPBE": -46.1, "optB86b-vdW": -51.0}, "400 °C": {"r²SCAN": -22.4, "PBEsol": -23.6, "RPBE": -20.0, "optB86b-vdW": -22.7}, "800 °C": {"r²SCAN": -9.4, "PBEsol": -10.1, "RPBE": -7.8, "optB86b-vdW": -9.5}}}, "the lowest form, in r²SCAN": {"form": "The guest is on a site of Hf, 0.01 Å from its centre. Empty site: Hf (5.5 Å from the guest).", "guest's nearest atoms' distances, Å": {"N": [2.34, 2.34, 2.34, 2.34, 2.34, 2.35]}, "guest's Bader charge, e": 1.75, "guest's Bader volume, Å³": 11.8, "guest's moment, μB": 0.0, "relaxation volume, Å³": 1.9, "atoms around the guest (x y z from it, Å)": "N 0.00 2.34 0.01; N 2.34 0.00 0.01; N 0.00 0.00 2.34; N -0.01 -0.01 -2.34; N -2.34 0.00 -0.01; N 0.00 -2.34 -0.01; Hf 2.26 2.26 -0.07; Hf -0.01 2.27 -2.27; Hf 2.27 -0.01 -2.27; Hf -2.27 2.27 -0.01; Hf 2.27 -2.27 -0.01; Hf -2.27 0.00 2.27; Hf 0.00 -2.27 2.27; Hf -2.28 -2.28 -0.01; Hf -2.27 0.00 -2.28; Hf 0.00 -2.27 -2.28; Hf 2.27 0.05 2.32; Hf 0.05 2.27 2.32"}, "the highest saddle, in r²SCAN": {"on a hop in which": "an atom of Hf moves 3.04 Å", "that atom's nearest atoms' distances, Å": {"N": [1.99, 2.0, 2.23, 2.26]}, "guest's nearest atoms' distances, Å": {"N": [2.3, 2.34, 2.34, 2.38, 2.38, 2.38]}, "guest's Bader charge, e": 1.78, "guest's Bader volume, Å³": 12.0, "guest's moment, μB": 0.0, "relaxation volume, Å³": 9.8, "atoms around the guest (x y z from it, Å)": "N -0.01 2.30 -0.18; N 2.34 -0.05 -0.12; N -2.34 -0.04 -0.06; N -0.01 -2.37 -0.07; N -0.02 -0.06 -2.38; N 0.07 0.03 2.38; Hf -2.24 2.22 -0.02; Hf 2.24 2.24 -0.15; Hf -2.27 -0.01 2.22; Hf 2.40 -0.23 2.07; Hf -0.02 -2.30 2.21; Hf -2.28 -2.31 -0.06; Hf 2.24 -0.06 -2.34; Hf 2.26 -2.33 -0.08; Hf -0.02 2.21 -2.39; Hf -2.29 -0.04 -2.34; Hf -0.01 -2.32 -2.33"}, "path": {"about": "Energies here are r²SCAN's with the quicker settings, over form A, which is the lowest with the final ones. These hops can be repeated without end, and each round advances the guest by 1.6 Å along [1 -1 0] on average.", "forms": {"A": {"energy, eV": 0.0, "form": "The guest is on a site of Hf, 0.01 Å from its centre. Empty site: Hf (5.5 Å from the guest)."}, "B": {"energy, eV": 0.13, "form": "The guest is on a site of Hf, 0.07 Å from its centre. Empty site: Hf (3.1 Å from the guest)."}}, "hops": [{"from": "A", "to": "B", "in which": "an atom of Hf moves 3.04 Å", "top, eV": 4.78}, {"from": "B", "to": "B", "in which": "the guest moves 3.05 Å", "top, eV": 4.44}, {"from": "B", "to": "A", "in which": "an atom of Hf moves 3.04 Å", "top, eV": 4.78}]}, "run_times": ["r²SCAN relaxation of the perfect supercell, in our DFT code (128 atoms): 129 s on 16 vCPUs (AMD EPYC).", "r²SCAN single points at the full cutoff, on the fine mesh with a search for lower electronic states, and on the coarse mesh, in our DFT code, 5 runs (127 to 128 atoms): 45 to 53 s each on one H100.", "single points in PBEsol, RPBE, optB86b-vdW, in our DFT code, 2 runs (127 to 128 atoms): 206 to 272 s each on 8 vCPUs (AMD EPYC).", "relaxations of a reference crystal or molecule in each functional, in our DFT code, 8 runs (2 atoms): 8 to 22 s each on 8 vCPUs (AMD EPYC).", "a search for forms and paths with the learned potential PET-OMat-S 1.0, which only proposes structures (127 atoms): 273 s on 8 vCPUs (Intel Xeon).", "a stretch of the search for the lowest path, which is many r²SCAN relaxations and elastic bands, in our DFT code (127 atoms): 166 s on one H100.", "single points in PBEsol, RPBE, optB86b-vdW, in our DFT code, 2 runs (127 to 128 atoms): 12 to 30 s each on one H100.", "a search for single sites' forms with the learned potential PET-OMat-S 1.0, which only proposes structures, 2 runs (127 to 128 atoms): 43 to 274 s each on 4 vCPUs (AMD EPYC, Intel Xeon).", "r²SCAN relaxations of one site, in our DFT code, 2 runs (127 to 128 atoms): 121 to 186 s each on 8 vCPUs (AMD EPYC, Intel Xeon 6975P-C).", "r²SCAN single points at the full cutoff, on the fine mesh with a search for lower electronic states, and on the coarse mesh, in our DFT code (127 atoms): 830 s on 32 vCPUs (Intel Xeon)."]}